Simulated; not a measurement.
{"what": "Modifying a surface, as before an etch: added HF, on bare α-quartz SiO₂(0001), closed by siloxane bridges", "coverage": "2 HF molecules in the cell, which is 1.4 per nm², or 2/7 for each (1×1) cell of the unreconstructed face", "series": "The coverage changes, through 1, 2, 4, 5, 7 and 10 in the cell.", "method": "Plane-wave PAW DFT in our DFT code, with a smooth cutoff centred on 570 eV, a Γ-centred 2×2 mesh, a dipole correction, and Gaussian smearing of 0.02 eV, extrapolated to zero. Slabs and gases were relaxed in r²SCAN+rVV10. RPBE, rev-vdW-DF2 and HSE06 are single points on the r²SCAN+rVV10 structures and lattice, and of those only rev-vdW-DF2 has dispersion. The cell keeps the untreated lattice, so a modified layer can be strained. Energies have no zero-point, thermal or spin–orbit terms, and none is a barrier. Each slab's energy had a search for lower electronic states, spin-polarised ones included (a lighter one in HSE06). Each gas is the lowest of a few shapes, in each functional's own lowest spin, which needn't be the measured ground state.", "starting_surface": "H₁₄O₇₇Si₃₅, over 143.6 Å². The slab was cut from the bulk crystal, with five planes of Si. Its lowest layers are held at the bulk's places, and their cut bonds are capped with OH. Its top was annealed with the learned potential PET-MAD-S 1.6, and r²SCAN+rVV10 then chose among several forms. Its highest filled level lies at its back.", "search": "Basin hopping with short anneals, on the learned potentials PET-MAD-XS and PET-MAD-S (1.6), which have no spin, tried 4,058 structures, with the added atoms on the surface, in its bonds and beneath it. From the lowest, 200 more were tried on another learned potential. The lowest structures at a neighbouring coverage (after a further search) and with other added elements were also tried here, first on a learned potential. The surface's own atoms could move, but none was added or lost. A structure didn't count if a molecule had come off (but for a hydride that hydrogen bonds hold), if two like added atoms had bonded, if one lay among the held atoms, or if it stood over 6 Å above the starting top. DFT calculated 17 of them and relaxed 12, with PET-MAD-S choosing the optimiser's steps. The lowest in this cell needn't be the real surface's form, nor one that it can reach.", "known_errors": "This surface's values haven't been checked against measurements. On elemental metals, r²SCAN+rVV10 overbound 14 measured adatoms by a mean 12% of their bonds (0.41 eV), and RPBE erred by 5%. Against nine measured enthalpies of reactions among main-group gases, the bare electronic energies were off by a mean 2% (0.16 eV) in r²SCAN+rVV10, 8% in RPBE, 5% in rev-vdW-DF2 and 2% in HSE06. Against four of tungsten's fluorides, which also lack spin–orbit coupling, r²SCAN+rVV10 overbound by a mean 7% (0.9 eV). Removal energies haven't been checked against measurements, and aren't etch rates. They can jump by several eV between coverages, with how well the hole heals. Of about 1,600 whose remaining atoms another calculation also reached, a fifth were over 10% lower with the rest in its lowest known form. RPBE's removal energies can be far below the others'. In one test each on Si, TiN and HfO₂, relaxing the slabs in RPBE at its own volume raised them by 1, 5 and 19% (up to 0.65 eV), which closed under a fifth of that difference. A second search, twice as hard and from another seed, ended over 0.05 eV a cell above or below the first in 3 of 78 plain overlayers, and in 33 of 76 rebuilt layers. Those 33 differed by a median 3% of the mean reaction energy (0.04 eV), and four by over 10%. On the same structures and one k-point, VASP differed from our DFT code by a mean 0.7% in both 173 reaction energies (0.01 eV) and 100 removal energies (0.03 eV). Lower structures can still have been missed. A rebuilt layer's shift of levels depends on the structure that its search ended in, which all the methods share. In 76 such layers a second search moved it by a mean 22% (0.24 eV) in r²SCAN+rVV10, and by up to 2 eV, with a change of sign. It moved 78 plain overlayers' shifts by a mean 4%, and seven of those by 0.05 to 0.5 eV.", "lowest_structure_in_r²SCAN+rVV10": "Back bonds broken in the cell: 2. Added atoms that lie beneath a neighbour, other than H on N, O or a halogen: 0. Atoms other than H, N, O, S and halogens that lie over 1.2 Å from the starting places that they best match: 2 Si (up to 1.4 Å). Still whole: 0 of the 2 HF.", "reaction_energies_eV (negative is downhill)": [{"reaction": "HF(g) → HF(surface, split or whole)", "mean_from_the_starting_surface": {"r²SCAN+rVV10": -1.39, "RPBE": -1.17, "rev-vdW-DF2": -1.32, "HSE06": -1.24}, "methods_on_its_sign": "they agree", "mean_from_1_to_2_in_the_cell": {"r²SCAN+rVV10": -1.37, "RPBE": -1.15, "rev-vdW-DF2": -1.3, "HSE06": -1.23}}], "taking_off_an_atom": {"about": "The energy to take one atom of the surface into the gas, alone or with ligands from within 5 Å. PET-MAD-S ranked up to 12 unlike atoms that have enough within that reach, mostly with only their own and the nearest others, and DFT relaxed what the easiest of those left behind. That had no further search, so each value is an upper bound on its reaction's energy in this cell. A lone atom was taken from a modified site. Bonds and moves are net changes, since a like atom can drop into the hole. Only these products were tried.", "from_this_surface": [{"leaves_as": "H₂O(g)", "its_unpaired_electrons_in_r²SCAN+rVV10": 0, "energy_eV": {"r²SCAN+rVV10": 5.18, "RPBE": 4.71, "rev-vdW-DF2": 4.98, "HSE06": 5.1}, "methods_on_the_sign": "they agree", "bonds_cut": {"Si–O": 2, "O–H": 2}, "net_bonds_gained_by_the_rest": {"Si–O": 1, "Si–F": 1}, "its_ligands": "It had none of its 2 ligands, and took 2 from other atoms.", "atoms_tried": 2, "largest_move_of_the_rest_Å": 2.82, "with_the_rest_in_its_lowest_known_form": {"about": "Another calculation reached a lower structure of the remaining atoms, as the surface with O replaced by 2 F (1 in the cell). Getting there from this one may take several hops, which weren't calculated.", "energy_eV": {"r²SCAN+rVV10": 0.95, "RPBE": 0.56, "rev-vdW-DF2": 0.91, "HSE06": 0.75}}}]}, "the_modified_layer": {"about": "All in r²SCAN+rVV10, as means over each group. For the surface's own atoms, two numbers are the values before and after the modification. Bonds are judged by distance. A back bond joins two of the starting surface's atoms, other than H and terminal groups, and counts as broken once it's 25% longer or another atom has gone into it. ICOHP (more negative for a stronger covalent bond, and not a bond energy) and the bond order ICOBI come from our DFT code's own, still provisional projection, and compare only between bonds of the same elements. Bader's charges are left out where their basins are in doubt. Löwdin's depend on the projection, and show only trends.", "added_atoms": [{"atoms": "2 F, bonded to 1 Si", "height_over_those_Å": 1.52, "Bader_charge_e": -0.86, "Löwdin_charge_e": -0.47, "F–Si": {"length_Å": 1.566, "ICOHP_eV": -9.27, "ICOBI": 0.7}}, {"atoms": "2 H, bonded to 1 O", "height_over_those_Å": 0.31, "Bader_charge_e": 0.64, "Löwdin_charge_e": 0.39, "H–O": {"length_Å": 0.972, "ICOHP_eV": -9.62, "ICOBI": 0.72}}], "lowest_and_highest_added_atom_over_the_starting_top_Å": [-2.65, 2.25], "mean_distance_to_the_nearest_like_added_atom_Å": {"H": 4.81, "F": 4.79}, "the_surface's_atoms": [{"atoms": "2 O, bonded to 1 H of the added atoms", "rise_Å": -0.68, "Bader_charge_e": [-1.68, -1.49], "change_of_Löwdin_charge_e": 0.05, "back_bonds_an_atom": {"before": 2.0, "kept": 1.0, "broken": 1.0}, "kept_back_bonds": {"to": "Si", "length_Å": [1.623, 1.602], "ICOHP_eV": [-8.95, -9.45], "ICOBI": [0.75, 0.816]}}, {"atoms": "2 Si, bonded to 1 F of the added atoms", "rise_Å": 1.37, "Bader_charge_e": [3.35, 3.37], "change_of_Löwdin_charge_e": 0.11, "back_bonds_an_atom": {"before": 4.0, "kept": 3.0, "broken": 1.0}, "kept_back_bonds": {"to": "O", "length_Å": [1.607, 1.606], "ICOHP_eV": [-9.12, -9.07], "ICOBI": [0.758, 0.754]}}], "broken_back_bonds_in_the_cell": 2}, "levels_eV": {"about": "The edges are the highest filled and lowest empty levels on the mesh, from the vacuum over the top face. The whole slab's are often states of its untreated back, so the upper half's take only levels with a third or more of their weight above about the starting slab's middle, and can jump by 1 eV or more as a level crosses that share. They are a thin slab's, which may be surface states, and aren't the bulk's ionisation energy or electron affinity.", "edges": {"r²SCAN+rVV10": {"before": {"whole_slab": [-8.75, -2.26], "upper_half": [-8.84, -1.56]}, "after": {"whole_slab": [-8.57, -2.26], "upper_half": [-8.57, -2.26]}}, "HSE06": {"before": {"whole_slab": [-9.69, -1.99], "upper_half": [-9.74, -1.36]}, "after": {"whole_slab": [-9.49, -1.99], "upper_half": [-9.49, -1.46]}}}, "rise_of_the_vacuum_level_over_the_held_atoms'_potential": {"r²SCAN+rVV10": -0.04, "RPBE": -0.03, "rev-vdW-DF2": -0.04, "HSE06": -0.03}}, "other_structures": {"others_that_r²SCAN+rVV10_relaxed_to_within_0.01_to_0.2_eV_a_cell": 2, "some_with_other_sites_or_bonds (which needn't be the next lowest)": [{"r²SCAN+rVV10_energy_above_this_one_eV_a_cell": 2.07, "added_atoms": "2 F bonded to 1 H; 2 H bonded to 1 F. Broken bonds of the surface's own: 0."}]}, "structure": {"about": "Relaxed in r²SCAN+rVV10, in Cartesian Å, and without its 42 deepest atoms.", "cell": [[12.878, 0.0, 0.0], [-6.439, 11.153, 0.0], [0.0, 0.0, 27.0]], "added": ["F -1.77 10.62 12.18", "F 3.76 4.17 12.16", "H 4.19 0.66 7.30", "H 3.24 5.37 7.29"], "others": ["Si -1.52 10.88 10.66", "Si 4.03 4.49 10.66", "O 5.39 5.32 10.50", "O 6.30 0.54 10.47", "O 2.79 5.33 10.07", "O 3.69 0.56 10.06", "O 1.69 2.22 9.96", "O -3.88 8.52 9.94", "O 0.77 6.95 9.93", "O 9.87 3.72 9.90", "O 4.40 10.19 9.88", "O -0.93 2.11 9.86", "O -1.85 6.92 9.85", "O -1.41 9.49 9.85", "O 6.40 8.47 9.82", "O 4.17 3.12 9.81", "O 1.75 10.03 9.77", "O 7.23 3.64 9.76", "O -0.52 4.68 9.73", "O -5.98 11.06 9.71", "O 7.71 6.22 9.67", "O 3.24 7.88 9.63", "O 8.62 1.45 9.59", "Si 6.59 5.08 9.45", "Si 7.51 0.29 9.43", "Si 3.18 1.93 9.41", "Si 2.25 6.66 9.38", "Si -2.40 8.34 9.34", "Si -1.53 3.50 9.31", "Si 0.42 1.46 9.31", "Si -0.52 6.23 9.29", "Si 5.87 9.90 9.29", "Si 7.73 7.77 9.26", "Si 3.13 9.44 9.21", "Si 8.59 3.01 9.20", "O 6.09 5.13 7.93", "O 7.02 0.31 7.91", "O 3.07 1.73 7.79", "O 2.12 6.44 7.76", "O -2.48 8.26 7.72", "O -1.61 3.43 7.70", "O 0.51 1.62 7.68", "O 5.77 9.82 7.68", "O -0.44 6.38 7.67", "O 7.85 7.93 7.64", "O 3.20 9.60 7.59", "O 8.69 3.21 7.58", "O 3.70 4.57 6.99", "O -1.83 11.00 6.97", "Si 1.82 1.48 6.75", "Si -3.69 7.86 6.73", "Si 0.86 6.24 6.72", "Si 10.06 3.07 6.69", "Si 4.55 9.45 6.69", "Si 5.26 4.64 6.64", "Si -0.27 11.02 6.61", "O 5.59 3.14 6.17", "O -3.62 6.35 6.15", "O 0.04 9.52 6.14", "O 10.12 1.56 6.14", "O 4.59 7.93 6.13", "O 1.83 0.00 6.11", "O 0.86 4.77 6.09", "O 1.96 2.50 5.52", "O 1.05 7.27 5.51", "O -3.61 8.84 5.46", "O 5.67 5.66 5.44", "O 10.21 4.05 5.43", "O 4.70 10.43 5.43", "O 6.61 0.88 5.42", "Si -3.97 10.30 4.89", "Si 1.54 3.93 4.89", "Si 0.63 8.71 4.89", "Si 6.14 2.33 4.89", "Si 5.22 7.11 4.89", "Si 10.74 0.74 4.89", "Si -3.05 5.52 4.89", "O -2.71 11.10 4.29", "O 2.81 4.72 4.29", "O 1.89 9.50 4.29", "O 7.41 3.13 4.29", "O 6.49 7.91 4.29", "O -0.87 1.54 4.29", "O -1.79 6.32 4.29"]}, "run_times": ["r²SCAN+rVV10 relaxation of the starting surface in our DFT code, with other functionals' single points (126 atoms): 661 s on 16 vCPUs (AMD EPYC).", "r²SCAN+rVV10 relaxations of a gas in our DFT code, with other functionals' single points, 2 runs (2 to 3 atoms): 800 to 1,851 s each on 8 vCPUs (AMD EPYC).", "relaxations with the treatment undone, on the learned potential PET-MAD-S (1.6): 40 s on 16 vCPUs (AMD EPYC 9755).", "HSE06 single points in our DFT code, from r²SCAN+rVV10's states, 2 runs (126 to 127 atoms): 1,270 to 2,381 s each on 32 vCPUs (AMD EPYC 9755, Intel Xeon).", "basin hopping on the learned potentials PET-MAD-XS and PET-MAD-S (1.6), 3 runs (130 atoms): 953 to 2,102 s each on 16 vCPUs (AMD EPYC, Intel Xeon).", "random changes to structures, with no calculation: 8 s on 4 vCPUs (Intel Xeon).", "relaxations with a learned potential, and not DFT, 3 runs (130 atoms): 1 to 31 s each on one shared H100.", "r²SCAN+rVV10 relaxations of a coverage's candidates in our DFT code, with other functionals' single points (130 atoms): 2,732 s on 16 vCPUs (Intel Xeon).", "r²SCAN+rVV10 relaxations of the surfaces that products leave behind, in our DFT code, with other functionals' single points (127 atoms): 975 s on 16 vCPUs (Intel Xeon)."]}